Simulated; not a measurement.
{"material": "amorphous Hf₂La₂O₇ on Si", "family": "amorphous insulators on silicon, germanium and other cubic channels", "design": {"channel": "Si", "host": "Hf", "guest": "La", "share": 0.5, "nitrogen": 0}, "what": "one periodic stack of amorphous Hf₂La₂O₇ and Si(001), with two interfaces", "formula": "Hf20La20O86Si88", "method": "A stack is periodic, with two abrupt interfaces on Si(001), and has no native oxide, interlayer, hydrogen or fixed charge. The insulator has just enough extra anions to take the electrons of the faces' cut bonds. The insulator was melted and quenched between the faces by the learned potential PET-MAD, with every mass set to 25 u, under restraints that keep the channel whole, its back bonds free of anions, the anions apart and the film unpolarised. Then r²SCAN relaxed it for up to about eight steps at one k-point, with the channel's inner planes held, and lined up the two sides by the potentials at their atoms. The insulator's edges are medians over 6 cells of the glass alone, which PET-MAD quenched and r²SCAN relaxed. They are from PBE0 with 1/ε∞ of exact exchange, in one snapshot of PET-MAD's zero-point and 300 K vibrations. The channel's edges are HSE06's at r²SCAN's lattice, with the valence edge raised as spin–orbit coupling raises r²SCAN's. The code is our DFT code, but for the channel's lattice and spin–orbit shift and the glass's ε∞, which are VASP's.", "check_against_measurements": {"summary": "This method failed its check, against internal photoemission from one group on 12 channels and photoemission from seven groups on silicon. Between channels, a change in the insulator's conduction edge over the channel's valence edge was 0.68 eV off (root mean square), where 0.5 was allowed and predicting no change gives 0.70. A change of insulator was 0.69 eV off for electrons, against 0.64, and 0.87 for holes, against 0.92. Without silica, both were about twice as far off as predicting no change. Against internal photoemission, the conduction edges of insulators other than silica lay 0.5 eV too low on silicon, on average, and 0.5 eV too high on germanium. Barriers for holes were 0.7 eV too high on average, and Al₂O₃'s and HfO₂'s on silicon 0.9 to 2.3 eV too high. Nine of the alloy channels weren't compared, SiGe among them. The channel's gap, which the barrier for electrons subtracts, is unchecked, as are the density, the permittivity and the bonds.", "properties": {}}, "caveats": ["The potential feels no long-range field, and it sets where the ions near the interface end up, and so the interface's dipole. Melting eight pairs again in r²SCAN moved their mean barriers by up to 0.7 eV, and the standard errors leave that out.", "A stack has a gap if r²SCAN gives it over 0.3 eV at its one k-point. The others are averaged in, and the mean is unsound if they are the majority.", "By our own rule, a cell is partly crystallised if its cations' strongest Bragg peak is over half a perfect crystal's. Glassy ones have 0.15 to 0.4 of it, and some lie between.", "The hybrid's gaps of these glasses can miss those of real films by about 2 eV either way. Silica's is 9.9 eV against a measured 8.9 (Afanas'ev and Stesmans, 2000)."], "against_photoemission": "This very pair wasn't compared. In the check's Al₂Hf₂O₇ on Si, the insulator's conduction edge over the channel's valence edge is 0.76 eV below one group's measured value, and the barrier for holes is 1.77 eV above one group's measured value. In the check's AlLaO₃ on Si, the insulator's conduction edge over the channel's valence edge is within 0.1 eV of one group's measured value, and the barrier for holes is 0.36 eV above what follows from that group's gap of the insulator. In the check's HfO₂ on Si, the insulator's conduction edge over the channel's valence edge is 0.65 eV below the median of 3 series of measurements (whose values span 0.1 eV), and the barrier for holes is 1.12 eV above the median of 6 series of measurements (whose values span 0.6 eV). In the check's Hf₀.₇Si₀.₃O₂ on Si, the insulator's conduction edge over the channel's valence edge is 0.37 eV below the median of 2 series of measurements (whose values span 0.5 eV), and the barrier for holes is 1.20 eV above the median of 2 series of measurements (whose values span 0.6 eV). In the check's Hf₀.₉Si₀.₁O₂ on Si, the insulator's conduction edge over the channel's valence edge is 0.25 eV below one group's measured value, and the barrier for holes is 0.63 eV above one group's measured value. In the check's LaLuO₃ on Si, the insulator's conduction edge over the channel's valence edge is 0.12 eV below one group's measured value, and the barrier for holes is 0.21 eV above what follows from that group's gap of the insulator. In the check's LaScO₃ on Si, the insulator's conduction edge over the channel's valence edge is 0.18 eV below one group's measured value, and the barrier for holes is within 0.1 eV of what follows from that group's gap of the insulator. This design may miss by another amount.", "this_stack": {"electron_barrier_ev": 1.636, "hole_barrier_ev": 3.016, "r2scan_gap_at_one_k_point_ev": 1.145}, "mean_of_all_stacks": {"electron_barrier_ev": 1.692, "hole_barrier_ev": 2.958, "percent_with_a_gap": 90.0}, "partly_crystallised": false, "strongest_bragg_peak_of_the_cations": 0.245, "mean_atom_of_the_channel_faces": {"bonds_to_insulator_anions": 2.0, "bonds_to_insulator_cations": 0.0, "bonds_along_the_face": 0.0, "share_with_under_four_bonds": 0.0}, "largest_force_left_ev_angstrom": 0.095, "quench_ps": 13.8, "structure_from_learned_potential": {"lattice_angstrom": [[10.88, 0.0, 0.0], [0.0, 10.88, 0.0], [0.0, 0.0, 31.22]], "sites_fractional": [["Si", 0.9712, 0.9802, 0.4321], ["Si", 0.2723, 0.2633, 0.4348], ["Si", 0.9851, 0.4728, 0.4328], ["Si", 0.2537, 0.7887, 0.4433], ["Si", 0.4734, 0.9901, 0.4439], ["Si", 0.782, 0.2615, 0.4339], ["Si", 0.4748, 0.483, 0.4389], ["Si", 0.775, 0.7604, 0.4392], ["Si", 0.1258, 0.3655, 0.3914], ["Si", 0.3802, 0.1225, 0.3926], ["Si", 0.1247, 0.8802, 0.3919], ["Si", 0.3652, 0.6331, 0.399], ["Si", 0.6235, 0.3737, 0.3958], ["Si", 0.8717, 0.1203, 0.3878], ["Si", 0.6204, 0.8733, 0.4], ["Si", 0.8775, 0.6226, 0.3921], ["Si", 0.0007, 0.2463, 0.347], ["Si", 0.2505, 0.0032, 0.3485], ["Si", 0.0017, 0.7498, 0.3488], ["Si", 0.2493, 0.5032, 0.3508], ["Si", 0.5032, 0.25, 0.3494], ["Si", 0.7393, 0.9937, 0.3495], ["Si", 0.4981, 0.7494, 0.3526], ["Si", 0.7471, 0.4992, 0.3498], ["Si", 0.125, 0.125, 0.3049], ["Si", 0.375, 0.375, 0.3049], ["Si", 0.125, 0.625, 0.3049], ["Si", 0.375, 0.875, 0.3049], ["Si", 0.625, 0.125, 0.3049], ["Si", 0.875, 0.375, 0.3049], ["Si", 0.625, 0.625, 0.3049], ["Si", 0.875, 0.875, 0.3049], ["Si", 0.0, 0.0, 0.2614], ["Si", 0.25, 0.25, 0.2614], ["Si", 0.0, 0.5, 0.2614], ["Si", 0.25, 0.75, 0.2614], ["Si", 0.5, 0.0, 0.2614], ["Si", 0.75, 0.25, 0.2614], ["Si", 0.5, 0.5, 0.2614], ["Si", 0.75, 0.75, 0.2614], ["Si", 0.125, 0.375, 0.2178], ["Si", 0.375, 0.125, 0.2178], ["Si", 0.125, 0.875, 0.2178], ["Si", 0.375, 0.625, 0.2178], ["Si", 0.625, 0.375, 0.2178], ["Si", 0.875, 0.125, 0.2178], ["Si", 0.625, 0.875, 0.2178], ["Si", 0.875, 0.625, 0.2178], ["Si", 0.0, 0.25, 0.1742], ["Si", 0.25, 0.0, 0.1742], ["Si", 0.0, 0.75, 0.1742], ["Si", 0.25, 0.5, 0.1742], ["Si", 0.5, 0.25, 0.1742], ["Si", 0.75, 0.0, 0.1742], ["Si", 0.5, 0.75, 0.1742], ["Si", 0.75, 0.5, 0.1742], ["Si", 0.125, 0.125, 0.1307], ["Si", 0.375, 0.375, 0.1307], ["Si", 0.125, 0.625, 0.1307], ["Si", 0.375, 0.875, 0.1307], ["Si", 0.625, 0.125, 0.1307], ["Si", 0.875, 0.375, 0.1307], ["Si", 0.625, 0.625, 0.1307], ["Si", 0.875, 0.875, 0.1307], ["Si", 0.0037, 0.9957, 0.0851], ["Si", 0.2542, 0.2457, 0.088], ["Si", 0.9988, 0.5007, 0.0889], ["Si", 0.2552, 0.7432, 0.0864], ["Si", 0.5121, 0.9896, 0.0892], ["Si", 0.7562, 0.2424, 0.0871], ["Si", 0.5028, 0.497, 0.0848], ["Si", 0.7527, 0.7469, 0.0848], ["Si", 0.125, 0.3748, 0.0483], ["Si", 0.3864, 0.1141, 0.0496], ["Si", 0.1286, 0.8635, 0.0423], ["Si", 0.3793, 0.6222, 0.039], ["Si", 0.6274, 0.3603, 0.0437], ["Si", 0.8818, 0.122, 0.0401], ["Si", 0.6341, 0.8756, 0.0399], ["Si", 0.8759, 0.6154, 0.0416], ["Si", 0.9928, 0.2745, 0.0012], ["Si", 0.28, 0.9789, 0.0064], ["Si", 0.0249, 0.715, 0.9981], ["Si", 0.2263, 0.504, 0.0012], ["Si", 0.5206, 0.2103, 0.0022], ["Si", 0.7421, 0.0197, 0.9933], ["Si", 0.4852, 0.7763, 0.9964], ["Si", 0.7694, 0.462, 0.0007], ["O", 0.9916, 0.67, 0.808], ["O", 0.8703, 0.3809, 0.4482], ["O", 0.8488, 0.7627, 0.575], ["O", 0.1186, 0.4823, 0.8359], ["La", 0.3738, 0.8626, 0.6256], ["Hf", 0.1383, 0.0808, 0.6457], ["O", 0.6233, 0.2561, 0.697], ["O", 0.4967, 0.9372, 0.717], ["La", 0.6975, 0.4234, 0.5178], ["O", 0.5753, 0.1476, 0.6174], ["O", 0.2438, 0.2109, 0.4824], ["La", 0.4299, 0.27, 0.6506], ["O", 0.3222, 0.5697, 0.8837], ["La", 0.7707, 0.0483, 0.856], ["O", 0.7526, 0.7018, 0.4868], ["O", 0.8897, 0.3865, 0.6376], ["La", 0.1797, 0.044, 0.5244], ["Hf", 0.8696, 0.1073, 0.5263], ["Hf", 0.0025, 0.6549, 0.7058], ["La", 0.6594, 0.4525, 0.7329], ["O", 0.3439, 0.0087, 0.8078], ["O", 0.553, 0.0736, 0.8667], ["O", 0.588, 0.4072, 0.8031], ["O", 0.4375, 0.2494, 0.9616], ["O", 0.6988, 0.2879, 0.8667], ["O", 0.3488, 0.1716, 0.5703], ["O", 0.9091, 0.5068, 0.7225], ["O", 0.0699, 0.2421, 0.9572], ["La", 0.4758, 0.5102, 0.9303], ["Hf", 0.335, 0.6016, 0.7315], ["O", 0.1791, 0.9662, 0.5987], ["O", 0.0476, 0.2329, 0.6247], ["O", 0.3641, 0.4144, 0.7186], ["O", 0.2161, 0.065, 0.9702], ["O", 0.003, 0.0536, 0.4758], ["O", 0.5208, 0.5145, 0.4868], ["O", 0.2423, 0.9665, 0.683], ["Hf", 0.5911, 0.1023, 0.7311], ["O", 0.9322, 0.7366, 0.6536], ["O", 0.3135, 0.7879, 0.7596], ["O", 0.5731, 0.7628, 0.6335], ["O", 0.3624, 0.89, 0.4561], ["O", 0.4055, 0.1494, 0.7252], ["O", 0.2692, 0.4203, 0.9609], ["Hf", 0.9925, 0.8519, 0.6045], ["O", 0.1263, 0.6086, 0.9854], ["La", 0.5317, 0.6811, 0.8136], ["Hf", 0.5345, 0.107, 0.5539], ["Hf", 0.03, 0.3467, 0.6824], ["O", 0.184, 0.2995, 0.8824], ["O", 0.9711, 0.772, 0.954], ["O", 0.6692, 0.8259, 0.7799], ["O", 0.8826, 0.8661, 0.4502], ["O", 0.1718, 0.7768, 0.4864], ["La", 0.8136, 0.5781, 0.6187], ["O", 0.9707, 0.9683, 0.5545], ["O", 0.8047, 0.9776, 0.9485], ["O", 0.3377, 0.2757, 0.8048], ["La", 0.6483, 0.8074, 0.5486], ["La", 0.9426, 0.0147, 0.7321], ["O", 0.478, 0.9315, 0.5677], ["O", 0.1051, 0.7117, 0.5883], ["O", 0.5468, 0.2928, 0.5386], ["O", 0.137, 0.9061, 0.8673], ["Hf", 0.403, 0.9754, 0.8649], ["O", 0.9814, 0.9902, 0.6526], ["O", 0.0939, 0.5287, 0.661], ["Hf", 0.2643, 0.2313, 0.9364], ["La", 0.9796, 0.3551, 0.8933], ["Hf", 0.5401, 0.2524, 0.8362], ["La", 0.036, 0.9736, 0.9298], ["O", 0.6299, 0.1186, 0.9847], ["O", 0.4345, 0.3435, 0.8804], ["O", 0.7619, 0.2015, 0.4812], ["O", 0.6154, 0.5797, 0.8756], ["O", 0.9029, 0.9658, 0.8017], ["O", 0.9199, 0.2144, 0.703], ["O", 0.3621, 0.6769, 0.5864], ["La", 0.9939, 0.6801, 0.5158], ["O", 0.9661, 0.1234, 0.8803], ["O", 0.6302, 0.577, 0.5732], ["O", 0.6927, 0.5143, 0.961], ["O", 0.1542, 0.4461, 0.5721], ["O", 0.7546, 0.5951, 0.7964], ["O", 0.7875, 0.8248, 0.863], ["Hf", 0.2688, 0.2709, 0.7443], ["O", 0.036, 0.2088, 0.5365], ["O", 0.8905, 0.4947, 0.5541], ["O", 0.736, 0.016, 0.7033], ["O", 0.2045, 0.2397, 0.6801], ["Hf", 0.2188, 0.5757, 0.6129], ["O", 0.289, 0.0918, 0.8937], ["La", 0.6593, 0.8001, 0.7069], ["O", 0.6293, 0.5142, 0.6614], ["Hf", 0.7365, 0.4658, 0.8444], ["O", 0.8221, 0.244, 0.5684], ["O", 0.5454, 0.7231, 0.9532], ["O", 0.1438, 0.6162, 0.7435], ["Hf", 0.5056, 0.59, 0.6202], ["O", 0.1015, 0.3607, 0.7483], ["O", 0.8838, 0.3702, 0.9825], ["Hf", 0.8406, 0.7781, 0.8021], ["La", 0.142, 0.0997, 0.8326], ["O", 0.0501, 0.5231, 0.4754], ["O", 0.525, 0.6292, 0.7373], ["O", 0.3335, 0.6459, 0.6669], ["Hf", 0.3229, 0.9651, 0.7425], ["O", 0.6342, 0.1446, 0.7896], ["O", 0.408, 0.7983, 0.8583], ["O", 0.5092, 0.0546, 0.4884], ["O", 0.8965, 0.7884, 0.7357], ["Hf", 0.9912, 0.3443, 0.5754], ["La", 0.7631, 0.6996, 0.9232], ["Hf", 0.2949, 0.4271, 0.8452], ["O", 0.3421, 0.5558, 0.7979], ["Hf", 0.0049, 0.4896, 0.7866], ["O", 0.3665, 0.3777, 0.4492], ["La", 0.2029, 0.7168, 0.8328], ["La", 0.3446, 0.3595, 0.5329], ["O", 0.7125, 0.02, 0.5478], ["La", 0.7804, 0.1801, 0.642], ["O", 0.1677, 0.0894, 0.7565], ["O", 0.894, 0.3782, 0.8179], ["O", 0.8578, 0.5266, 0.8894], ["O", 0.3804, 0.4454, 0.6117], ["O", 0.3782, 0.8806, 0.9845]]}, "structure_after_r2scan": {"lattice_angstrom": [[10.88, 0.0, 0.0], [0.0, 10.88, 0.0], [0.0, 0.0, 31.22]], "sites_fractional": [["Si", 0.9674, 0.9847, 0.4314], ["Si", 0.2693, 0.267, 0.4318], ["Si", 0.9827, 0.4779, 0.4317], ["Si", 0.2508, 0.7915, 0.4415], ["Si", 0.4738, 0.9891, 0.443], ["Si", 0.7773, 0.2684, 0.4323], ["Si", 0.4701, 0.4874, 0.436], ["Si", 0.7737, 0.7619, 0.4368], ["Si", 0.1223, 0.3693, 0.3902], ["Si", 0.3807, 0.1238, 0.3923], ["Si", 0.1228, 0.8853, 0.3915], ["Si", 0.3617, 0.6363, 0.3973], ["Si", 0.6205, 0.3775, 0.3945], ["Si", 0.8681, 0.1243, 0.3873], ["Si", 0.6187, 0.8746, 0.399], ["Si", 0.8766, 0.6255, 0.3906], ["Si", 0.9999, 0.2467, 0.3465], ["Si", 0.2516, 0.0041, 0.348], ["Si", 0.0025, 0.752, 0.3483], ["Si", 0.2488, 0.5035, 0.3498], ["Si", 0.5027, 0.2504, 0.3487], ["Si", 0.7393, 0.9941, 0.3489], ["Si", 0.4973, 0.7498, 0.3515], ["Si", 0.7476, 0.4996, 0.3489], ["Si", 0.125, 0.125, 0.3049], ["Si", 0.375, 0.375, 0.3049], ["Si", 0.125, 0.625, 0.3049], ["Si", 0.375, 0.875, 0.3049], ["Si", 0.625, 0.125, 0.3049], ["Si", 0.875, 0.375, 0.3049], ["Si", 0.625, 0.625, 0.3049], ["Si", 0.875, 0.875, 0.3049], ["Si", 0.0, 0.0, 0.2614], ["Si", 0.25, 0.25, 0.2614], ["Si", 0.0, 0.5, 0.2614], ["Si", 0.25, 0.75, 0.2614], ["Si", 0.5, 0.0, 0.2614], ["Si", 0.75, 0.25, 0.2614], ["Si", 0.5, 0.5, 0.2614], ["Si", 0.75, 0.75, 0.2614], ["Si", 0.125, 0.375, 0.2178], ["Si", 0.375, 0.125, 0.2178], ["Si", 0.125, 0.875, 0.2178], ["Si", 0.375, 0.625, 0.2178], ["Si", 0.625, 0.375, 0.2178], ["Si", 0.875, 0.125, 0.2178], ["Si", 0.625, 0.875, 0.2178], ["Si", 0.875, 0.625, 0.2178], ["Si", 0.0, 0.25, 0.1742], ["Si", 0.25, 0.0, 0.1742], ["Si", 0.0, 0.75, 0.1742], ["Si", 0.25, 0.5, 0.1742], ["Si", 0.5, 0.25, 0.1742], ["Si", 0.75, 0.0, 0.1742], ["Si", 0.5, 0.75, 0.1742], ["Si", 0.75, 0.5, 0.1742], ["Si", 0.125, 0.125, 0.1307], ["Si", 0.375, 0.375, 0.1307], ["Si", 0.125, 0.625, 0.1307], ["Si", 0.375, 0.875, 0.1307], ["Si", 0.625, 0.125, 0.1307], ["Si", 0.875, 0.375, 0.1307], ["Si", 0.625, 0.625, 0.1307], ["Si", 0.875, 0.875, 0.1307], ["Si", 0.0013, 0.9985, 0.0851], ["Si", 0.2522, 0.2483, 0.088], ["Si", 0.9967, 0.5031, 0.0891], ["Si", 0.2533, 0.7462, 0.0867], ["Si", 0.5095, 0.9936, 0.0888], ["Si", 0.7532, 0.245, 0.0867], ["Si", 0.5016, 0.4987, 0.0849], ["Si", 0.7511, 0.7493, 0.0849], ["Si", 0.1239, 0.3792, 0.0484], ["Si", 0.3852, 0.1206, 0.0488], ["Si", 0.1276, 0.8684, 0.0428], ["Si", 0.3786, 0.6271, 0.0398], ["Si", 0.6255, 0.3644, 0.0427], ["Si", 0.8791, 0.1252, 0.0395], ["Si", 0.6328, 0.8799, 0.0399], ["Si", 0.8753, 0.6199, 0.0417], ["Si", 0.9887, 0.2814, 0.0019], ["Si", 0.2788, 0.9835, 0.0065], ["Si", 0.0247, 0.721, 0.9985], ["Si", 0.225, 0.5125, 0.0022], ["Si", 0.5189, 0.2158, 0.0002], ["Si", 0.7377, 0.0239, 0.9925], ["Si", 0.4829, 0.7821, 0.9973], ["Si", 0.7681, 0.4694, 0.0002], ["O", 0.9926, 0.6911, 0.8063], ["O", 0.8657, 0.3877, 0.4463], ["O", 0.8385, 0.7807, 0.5725], ["O", 0.1185, 0.5039, 0.8348], ["La", 0.3729, 0.8807, 0.6281], ["Hf", 0.1347, 0.0965, 0.645], ["O", 0.6259, 0.2736, 0.7001], ["O", 0.493, 0.9569, 0.7168], ["La", 0.6902, 0.4381, 0.515], ["O", 0.5664, 0.1755, 0.6164], ["O", 0.2367, 0.2154, 0.4789], ["La", 0.4408, 0.3111, 0.6552], ["O", 0.3182, 0.5873, 0.8849], ["La", 0.7752, 0.0527, 0.8598], ["O", 0.7493, 0.7045, 0.4845], ["O", 0.883, 0.4035, 0.6354], ["La", 0.1756, 0.0537, 0.5237], ["Hf", 0.8655, 0.1235, 0.5256], ["Hf", 0.9948, 0.6744, 0.7038], ["La", 0.6586, 0.4741, 0.7328], ["O", 0.3459, 0.0321, 0.8074], ["O", 0.5562, 0.0918, 0.8684], ["O", 0.5995, 0.4191, 0.8023], ["O", 0.4374, 0.2575, 0.9592], ["O", 0.7151, 0.3113, 0.87], ["O", 0.3428, 0.1753, 0.5596], ["O", 0.8937, 0.5365, 0.7219], ["O", 0.067, 0.2486, 0.9581], ["La", 0.4758, 0.5229, 0.9296], ["Hf", 0.3312, 0.6227, 0.7317], ["O", 0.1838, 0.9877, 0.5987], ["O", 0.0449, 0.2497, 0.6218], ["O", 0.3578, 0.4337, 0.7201], ["O", 0.2152, 0.0687, 0.9695], ["O", 0.9937, 0.0567, 0.4759], ["O", 0.5135, 0.5243, 0.4837], ["O", 0.2434, 0.9878, 0.6827], ["Hf", 0.5882, 0.1204, 0.7332], ["O", 0.9068, 0.7514, 0.6529], ["O", 0.3087, 0.8073, 0.7588], ["O", 0.5721, 0.7671, 0.6365], ["O", 0.3608, 0.8912, 0.4543], ["O", 0.4035, 0.1718, 0.7275], ["O", 0.2735, 0.4302, 0.9623], ["Hf", 0.9773, 0.8668, 0.6045], ["O", 0.1248, 0.6144, 0.9843], ["La", 0.5321, 0.7037, 0.8132], ["Hf", 0.5292, 0.1232, 0.5533], ["Hf", 0.0281, 0.3641, 0.6786], ["O", 0.1828, 0.3243, 0.8862], ["O", 0.9706, 0.7811, 0.9547], ["O", 0.6696, 0.8488, 0.7796], ["O", 0.8822, 0.8662, 0.4478], ["O", 0.1692, 0.778, 0.4847], ["La", 0.7996, 0.5926, 0.6159], ["O", 0.9669, 0.9889, 0.5565], ["O", 0.7975, 0.9798, 0.947], ["O", 0.286, 0.2931, 0.8047], ["La", 0.6424, 0.8276, 0.5438], ["La", 0.9387, 0.0385, 0.7324], ["O", 0.4819, 0.9474, 0.5714], ["O", 0.093, 0.7317, 0.5886], ["O", 0.5401, 0.3064, 0.5357], ["O", 0.1363, 0.9215, 0.869], ["Hf", 0.4027, 0.9989, 0.8649], ["O", 0.9793, 0.0035, 0.6532], ["O", 0.0821, 0.5482, 0.6585], ["Hf", 0.258, 0.2437, 0.9386], ["La", 0.9732, 0.3683, 0.8944], ["Hf", 0.5651, 0.27, 0.8401], ["La", 0.0375, 0.9833, 0.9307], ["O", 0.6266, 0.1228, 0.9823], ["O", 0.4412, 0.3635, 0.8751], ["O", 0.7554, 0.21, 0.4796], ["O", 0.6163, 0.599, 0.8748], ["O", 0.9038, 0.9844, 0.8026], ["O", 0.9181, 0.2329, 0.7], ["O", 0.352, 0.6996, 0.5864], ["La", 0.9907, 0.6863, 0.5151], ["O", 0.9646, 0.1397, 0.8811], ["O", 0.6196, 0.5957, 0.5701], ["O", 0.6931, 0.5248, 0.9605], ["O", 0.1423, 0.4696, 0.5688], ["O", 0.7505, 0.6201, 0.7958], ["O", 0.7882, 0.8368, 0.8629], ["Hf", 0.2571, 0.2885, 0.7424], ["O", 0.0313, 0.2272, 0.5336], ["O", 0.8805, 0.5117, 0.5522], ["O", 0.7305, 0.0369, 0.7023], ["O", 0.2013, 0.2594, 0.6776], ["Hf", 0.21, 0.5939, 0.6113], ["O", 0.2864, 0.1134, 0.8928], ["La", 0.6612, 0.823, 0.7063], ["O", 0.5959, 0.4967, 0.6565], ["Hf", 0.7434, 0.4931, 0.8435], ["O", 0.8162, 0.2631, 0.5664], ["O", 0.5426, 0.7304, 0.9535], ["O", 0.1381, 0.63, 0.7407], ["Hf", 0.4947, 0.6058, 0.6169], ["O", 0.0918, 0.3821, 0.7433], ["O", 0.8812, 0.3762, 0.9815], ["Hf", 0.8426, 0.7989, 0.8011], ["La", 0.1402, 0.1217, 0.8325], ["O", 0.0462, 0.5269, 0.4748], ["O", 0.5245, 0.6489, 0.7356], ["O", 0.3227, 0.6616, 0.6666], ["Hf", 0.3197, 0.9847, 0.7427], ["O", 0.6387, 0.1583, 0.7913], ["O", 0.4071, 0.8223, 0.8576], ["O", 0.5159, 0.0442, 0.4886], ["O", 0.8968, 0.8127, 0.7348], ["Hf", 0.9845, 0.3605, 0.5728], ["La", 0.7607, 0.7161, 0.9247], ["Hf", 0.2922, 0.4433, 0.8453], ["O", 0.343, 0.5755, 0.7983], ["Hf", 0.0103, 0.5114, 0.7848], ["O", 0.3631, 0.3814, 0.4464], ["La", 0.2021, 0.7325, 0.8375], ["La", 0.334, 0.3676, 0.5304], ["O", 0.7106, 0.0372, 0.5487], ["La", 0.7732, 0.1991, 0.6411], ["O", 0.1593, 0.1035, 0.7554], ["O", 0.8952, 0.403, 0.8159], ["O", 0.8614, 0.548, 0.8896], ["O", 0.3652, 0.4637, 0.608], ["O", 0.3763, 0.8854, 0.9842]]}, "definitions": "The barrier for holes is the channel's valence edge less the insulator's, and that for electrons is the insulator's conduction edge less the channel's. By our own rule, the glass's valence edge passes over one filled level for every 20 anions, which in oxides usually puts it 0.2 to 0.7 eV under the highest, and with nitrogen can put it further. Its conduction edge passes over up to as many empty levels that are spread over fewer than ten atoms.", "run_times": ["r²SCAN and HSE06 on the channel's crystal in our DFT code (8 atoms): 26 s on 16 vCPUs (Intel Xeon).", "melt, quench and vibrations of the glass with PET-MAD, 6 runs (99 atoms): 818 to 2,254 s each on 4 vCPUs (AMD EPYC, Intel Xeon).", "r²SCAN relaxation of the glass in our DFT code, 6 runs (99 atoms): 129 to 934 s each on 16 vCPUs (AMD EPYC, Intel Xeon).", "levels of the glass in our DFT code, once with HSE06 and twice with dielectric-dependent PBE0, 6 runs (99 atoms): 466 to 1,230 s each on 16 vCPUs (AMD EPYC, Intel Xeon).", "melt and quench of the insulator on the channel with PET-MAD, 10 runs (214 atoms): 467 to 1,202 s each on 16 vCPUs (AMD EPYC, Intel Xeon).", "r²SCAN relaxation of the stack in our DFT code, 10 runs (214 atoms): 199 to 460 s each on 16 vCPUs (AMD EPYC, Intel Xeon)."]}